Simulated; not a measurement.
{"formula": "BaRh2Si2", "space_group": "I4/mmm", "property": "plasma frequency and Fermi velocity", "method": {"name": "r²SCAN", "program": "The DFT code and BoltzTraP2 26.3.1", "known_error": "In our tests on 28 metals, its plasma frequencies missed the measured ones by 13% in the median and were mostly too high, most of all in the magnets Fe and FeSn, at 1.7 and 2.6 times the measured."}, "notes": ["BoltzTraP2 interpolated the bands from 187 irreducible k-points. The sums over the Fermi surface are at 300 K, without spin–orbit coupling. The plasma frequency is Drude's, unscreened. All electrons are taken to have one mean free path λ, which isn't calculated. Correlations that make electrons heavier are left out."], "caution": "The crystal's structure or ground state is in some doubt; see the notes after the results.", "structure": {"cell": {"a": 4.105, "c": 12.236}, "sites": [["Ba", "2a", 0, 0, 0], ["Rh", "4d", 0, 0.5, 0.25], ["Si", "4e", 0, 0, 0.3443]], "relaxed_in": "r²SCAN", "starting_structure": "a calculated one from the Open Quantum Materials Database"}, "values": {"plasma_frequency_eV": 3.35, "rms_fermi_velocity_1e5_m_per_s": 6.29, "resistivity_times_mean_free_path_1e-16_ohm_m2": 28.7, "lowest_plasma_frequency_eV": 2.96, "highest_plasma_frequency_eV": 4.03, "resistivity_times_mean_free_path_along_best_axis_1e-16_ohm_m2": 22.9, "resistivity_times_mean_free_path_along_worst_axis_1e-16_ohm_m2": 32.9}, "ground_state": {"method": "r²SCAN", "program": "dft", "energy_above_hull_meV_per_atom": 20, "magnetic_order": "none"}, "notes_on_the_results": {"notes": ["The plasma frequency is 2.96 eV in the ab plane and 4.03 along c, with a root mean square of 3.35. On their own k-mesh, these sums have 0.22 states per eV and atom at the Fermi level.", "The resistivity times λ is 32.9 × 10⁻¹⁶ Ω m² in the ab plane and 22.9 along c, with a harmonic mean of 28.7.", "The remaining notes are on the crystal's structure and ground state.", "The crystal lies 20 meV per atom above another structure of this formula, one from the Materials Project in space group P2_1/c."]}, "run_times": {"this_property": ["r²SCAN single point with band energies, 3 runs (5 atoms, 512 k-points): from 14 s (bands at 87 k-points) to 24 s (bands at 320 k-points) on 4 vCPUs (Intel Xeon), summing to 58 s.", "BoltzTraP2, band interpolation and Boltzmann transport, 2 runs (5 atoms, 5 bands): 6 s (187 irreducible k-points) and 7 s (87 irreducible k-points) on 4 vCPUs (AMD EPYC).", "Together these used 4.7 vCPU-minutes."]}}